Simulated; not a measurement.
{"formula": "Zn2SnSiAs4", "space_group": "I-42m", "property": "electronic permittivity and Born charges", "method": {"name": "HSE06 perturbation theory, with the ions held, on the structure from r²SCAN", "program": "dft", "known_error": "In our tests of HSE06 on 19 crystals without moments, the electronic permittivity was typically 2% from the measured one, and at worst 35% too low."}, "notes": ["The structure's stability wasn't tested in HSE06.", "The values leave out spin–orbit coupling."], "caution": "Some of these results are doubtful; see the notes after them.", "structure": {"cell": {"a": 5.702, "c": 11.432}, "sites": [["Zn", "4d", 0, 0.5, 0.25], ["Sn", "2a", 0, 0, 0], ["Si", "2b", 0, 0, 0.5], ["As", "8i", 0.2297, 0.2297, 0.3697]], "relaxed_in": "r²SCAN", "starting_structure": "a calculated one from the Alexandria database"}, "values": {"electronic_permittivity": null, "refractive_index": null, "principal_refractive_indices": null, "birefringence": null, "reflectance_below_the_gap": null, "electronic_polarisability_Å3_per_formula_unit": null, "electronic_permittivity_tensor": null, "born_charges_e": null}, "ground_state": {"method": "r²SCAN", "program": "dft", "energy_above_hull_meV_per_atom": 15, "magnetic_order": "none"}, "notes_on_the_results": {"notes": ["The numbers that follow are only as calculated, and are too unsure to count as results. The response to a field didn't converge with the k-points of our usual mesh, and no finer one was run.", "Electronic permittivity ε∞, with the ions held: 10.83 in the plane of a and b and 10.44 along c, with a mean of 10.70. Well below the gap and above the vibrations, the mean gives a refractive index of 3.271, and the birefringence is 0.059, with the lower index for a field along c.", "Born charges in e, as means over directions: Zn +1.77 (principal values +1.64, +1.64 and +2.04), Sn +2.42 (principal values +2.15, +2.56 and +2.56), Si +1.78, As −1.93 (principal values −2.25, −1.78 and −1.77).", "Where the gap without exact exchange is narrow or closed, as it is here, HSE06's electronic permittivity can be far off.", "The remaining notes are on the crystal's structure and ground state.", "In r²SCAN, a gap as narrow as this crystal's is often half the real one, or less."]}, "run_times": {"this_property": ["HSE06 single point (8 atoms, 75 k-points): 25 s on 16 vCPUs (AMD EPYC).", "HSE06 DFPT permittivity and Born charges with their ground state (8 atoms, 75 k-points): 9.8 min on 32 vCPUs (AMD EPYC).", "Together these used 5.4 vCPU-hours."]}}